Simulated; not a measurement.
{"formula": "Gd2GeB2O8", "space_group": "Pbcn", "property": "magnetic ground state among collinear orders", "method": {"name": "r²SCAN", "program": "dft", "known_error": "On compounds whose moments are Gd's in our tests, it told rightly whether a magnet has a net moment or is an antiferromagnet in 74 of 88, and gave a net moment to 14 of the 68 antiferromagnets. Its competing phases and elements may have used any of our builds. Put on one zero, their energies agreed within 0.13 meV per atom in nine of ten, but about one magnetic run in fifty ended in another state."}, "notes": ["The moments are spins alone, and a site's is that within a sphere whose radius is about 0.4 of its atom's shortest bond.", "The gap in r²SCAN is typically 20 to 30% too narrow, by our tests."], "caution": "Some of these results are doubtful; see the notes after them.", "values": {"magnetic_order": "antiferromagnetic", "kind_of_order_is_decided_in_this_method": false, "net_moment_μB_per_formula_unit": 0.0, "site_moments_μB": {"Gd": [6.86, -6.86]}, "list_of_orders": [{"order": "the ground state's order (spins opposed in all of the Gd–Gd pairs at 3.70 Å, all at 3.84 Å, none at 4.68 Å and all at 5.83 Å)", "energy_meV_per_magnetic_atom": -0.5}, {"order": "spins opposed in all of the Gd–Gd pairs at 3.70 Å, all at 3.84 Å, all at 4.68 Å and none at 5.83 Å", "energy_meV_per_magnetic_atom": -0.4}, {"order": "spins opposed in 3/4 of the Gd–Gd pairs at 3.70 Å, 3/4 at 3.84 Å, 1/4 at 4.68 Å and 3/4 at 5.83 Å", "energy_meV_per_magnetic_atom": -0.4}, {"order": "spins opposed in all of the Gd–Gd pairs at 3.70 Å, half at 3.84 Å, half at 4.68 Å and half at 5.83 Å", "energy_meV_per_magnetic_atom": -0.4}, {"order": "parallel spins", "energy_meV_per_magnetic_atom": 0}]}, "structure": {"cell": {"a": 13.518, "b": 4.421, "c": 9.337}, "sites": [["Gd", "8d", 0.1401, 0.0414, 0.0257], ["Ge", "4c", 0, 0.5748, 0.25], ["B", "8d", 0.2003, 0.4692, 0.2965], ["O", "8d", 0.0045, 0.2033, 0.9019], ["O", "8d", 0.1067, 0.343, 0.2327], ["O", "8d", 0.1922, 0.4622, 0.45], ["O", "8d", 0.2159, 0.2178, 0.7413]], "relaxed_in": "r²SCAN", "starting_structure": "a measured one from the Crystallography Open Database"}, "ground_state": {"method": "r²SCAN", "program": "dft", "energy_above_hull_meV_per_atom": 0}, "notes_on_the_results": {"notes": ["By their coarse meshes of k-points, the list's energies can be several meV off.", "The lowest orders that were compared lie within 1 meV per magnetic atom of each other, so in this method the crystal would order only below about 10 K, if at all, unless other pairs of spins couple more strongly.", "The magnetic order is undecided, since the lowest states are too close to rank with confidence. One of them has a net moment of 3.5 μB per formula unit, and the values are for another. Spins are opposed in all of the Gd–Gd pairs at 3.70 Å and in all at 3.84 Å. The spins form alternating (100) layers, 3.0 to 3.8 Å apart. The pairs that O bridges at over 140° are Gd–O–Gd at 5.83 Å (158°), all opposed.", "This is the lowest state found from 31 collinear starts. The list's distances and energies, per Gd, are from rougher runs with fewer k-points, on the structure relaxed from parallel spins. With the full k-points, and relaxed only where that promised a gain, this state lies 0.5 meV per Gd below parallel spins. Relaxing this order promised next to no gain, so its structure is the one to which the parallel start relaxed. The gap depends on the order: in r²SCAN and on the same k-points, another state, with a net moment of 3.5 μB per formula unit, has a gap that is 0.06 eV narrower. In the rougher runs, an opposed order at −0.5 meV per Gd has a gap in r²SCAN that is 0.12 eV wider than parallel spins'. The list leaves out further states, from −0.3 up."]}}